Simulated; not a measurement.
{"formula": "Sc4Ag3Sn", "space_group": "P4/mmm", "property": "plasma frequency and Fermi velocity", "method": {"name": "r²SCAN", "program": "The DFT code and BoltzTraP2 26.3.1", "known_error": "In our tests on 28 metals, its plasma frequencies missed the measured ones by 13% in the median and were mostly too high, most of all in the magnets Fe and FeSn, at 1.7 and 2.6 times the measured."}, "notes": ["BoltzTraP2 interpolated the bands from 1995 irreducible k-points. The sums over the Fermi surface are at 300 K, without spin–orbit coupling. The plasma frequency is Drude's, unscreened. All electrons are taken to have one mean free path λ, which isn't calculated. Correlations that make electrons heavier are left out."], "structure": {"cell": {"a": 4.876, "c": 6.936}, "sites": [["Sc", "4i", 0, 0.5, 0.241], ["Ag", "1a", 0, 0, 0], ["Ag", "1b", 0, 0, 0.5], ["Ag", "1c", 0.5, 0.5, 0], ["Sn", "1d", 0.5, 0.5, 0.5]], "relaxed_in": "r²SCAN", "starting_structure": "a calculated one from the Alexandria database"}, "values": {"plasma_frequency_eV": 3.05, "rms_fermi_velocity_1e5_m_per_s": 3.07, "resistivity_times_mean_free_path_1e-16_ohm_m2": 17.8, "lowest_plasma_frequency_eV": 3.0, "highest_plasma_frequency_eV": 3.16, "resistivity_times_mean_free_path_along_best_axis_1e-16_ohm_m2": 17.3, "resistivity_times_mean_free_path_along_worst_axis_1e-16_ohm_m2": 18.8}, "ground_state": {"method": "r²SCAN", "program": "dft", "energy_above_hull_meV_per_atom": 45, "magnetic_order": "none"}, "notes_on_the_results": {"notes": ["The plasma frequency is 3.00 eV in the ab plane and 3.16 along c, with a root mean square of 3.05. On their own k-mesh, these sums have 0.78 states per eV and atom at the Fermi level.", "The resistivity times λ is 17.3 × 10⁻¹⁶ Ω m² in the ab plane and 18.8 along c, with a harmonic mean of 17.8."]}, "run_times": {"this_property": ["r²SCAN single point with band energies, 2 runs (8 atoms, 256 k-points): 12 s (bands at 60 k-points) and 14 s (bands at 129 k-points) on 4 vCPUs (AMD EPYC).", "r²SCAN single point with band energies, 8 runs (8 atoms, 256 k-points): from 10 s (bands at 312 k-points) to 17 s (bands at 997 k-points) on 16 vCPUs (AMD EPYC), summing to 1.9 min.", "BoltzTraP2, band interpolation and Boltzmann transport, 5 runs (8 atoms): from 3 s (5 bands, 60 irreducible k-points) to 39 s (6 bands, 1,995 irreducible k-points) on 4 vCPUs (AMD EPYC), summing to 61 s.", "Together these used 37 vCPU-minutes."]}}